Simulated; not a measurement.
{"formula": "K4BeP2", "space_group": "R-3m", "property": "self-trapping of a carrier as a small polaron", "of": {"carrier": "hole"}, "method": {"name": "r²SCAN+rVV10 supercell at one k-point, searched from several distortions in PBEsol, with the carrier's self-interaction avoided by taking its energy from an orbital of the distorted, neutral cell and its forces from a run with a twentieth of it, and corrected for the cell's size", "program": "VASP 6.6.1, with our DFT code for the permittivities, and pydefect 0.10.1 for the correction", "known_error": "In 34 cases in oxides and halides, of which only three were free holes, it agreed with measurement on whether a carrier traps itself."}, "notes": ["The remaining notes are on the crystal's structure and ground state.", "The gap in r²SCAN+rVV10 is typically 20 to 30% too narrow, by our tests."], "caution": "Some of these results are doubtful; see the notes after them.", "values": {"trapping_energy_eV": null}, "structure": {"cell": {"a": 5.529, "c": 25.056}, "sites": [["K", "6c", 0, 0, 0.2085], ["K", "6c", 0, 0, 0.3761], ["Be", "3a", 0, 0, 0], ["P", "6c", 0, 0, 0.0791]], "relaxed_in": "r²SCAN+rVV10", "starting_structure": "a measured one from the Crystallography Open Database"}, "ground_state": {"method": "r²SCAN+rVV10", "program": "our DFT code", "energy_above_hull_meV_per_atom": 0, "magnetic_order": "none"}, "notes_on_the_results": {"notes": ["The supercell has 56 atoms, and its images lie 11.1 Å apart. In that cell, at one mean-value k-point, away from Γ, VASP relaxed three starting distortions with PBEsol, and then with r²SCAN+rVV10 the lowest that stayed localised. In r²SCAN+rVV10, at that k-point, the undistorted cell's highest filled orbital is 71% on P and 29% on K, counting only what lies within spheres about the atoms. The hole's level is the energy of the highest filled orbital of the distorted, neutral cell.", "The numbers below aren't settled, and the hole may not be trapped at all, since it is spread over many atoms, and bound only by the correction for the cell's size.", "The hole traps itself, and gains 0.20 eV over a free one at the valence-band top. Its level lies 0.65 eV above that edge, and the distortion costs 0.45 eV of that. But here the hole lies on a row of P atoms, 5.53 Å apart, that runs right through the supercell and its images, though the correction for the cell's size takes it for a point charge. So its shape and its level's depth can't be trusted, and its gain is probably too large. In Ca₃SrO₄, the one oxide whose holes we tested for this, in PBEsol, larger cells lowered the gain by up to 0.1 eV.", "20% of its orbital is on one P, with 54% in all on three more P, up to 6.8 Å away. The first P's bond to Be, of 1.98 Å, hardly changes, and its 7 bonds to K, of 3.25 to 3.40 Å, lengthen by between 0.02 and 0.12 Å.", "These energies already include pydefect's correction for the cell's small size, mostly for the ions' polarisation beyond it. It lowers the hole's energy by 0.20 eV and deepens its level by 0.38 eV, but those parts depend on the supercell, and only the totals belong to the crystal. The correction uses a high-frequency permittivity of 3.7 to 4.5 by axis, and a static permittivity of 6.4 to 10.0 by axis.", "Starting from a distortion around K didn't leave the hole there in PBEsol.", "Hopping barrier: 0.00 eV, too small to resolve, since the hole's energy is about as low at a hop's midpoint as at its ends. Three kinds of hop between equivalent sites were calculated. On the easiest route across the crystal, the hardest hop moves the hole 5.53 Å, counted between the atoms that hold most of it. Tunnelling is left out. In our tests on holes in halides this method's barriers were on average 0.1 eV below measured ones, and at worst 0.3 below, and their order was no guide to the measured order."]}, "run_times": {"this_property": ["Our DFT code, r²SCAN single point, 2 runs (7 atoms): 3 s (49 k-points) and 6 s (196 k-points) on 4 vCPUs (AMD EPYC).", "Our DFT code, r²SCAN single point with band energies, 2 runs (7 atoms, 49 k-points): 3 s (bands at 9 k-points) and 7 s (bands at 36 k-points) on 4 vCPUs (AMD EPYC).", "Our DFT code, r²SCAN DFPT Γ-point phonons, permittivity and Born charges with their ground state (7 atoms, 108 k-points, further k-points of its own for the field's response): 24 s on 16 vCPUs (Intel Xeon).", "pydefect, finite-size charge corrections, 8 runs: 2 to 3 s each on 4 vCPUs (AMD EPYC), summing to 18 s."]}}